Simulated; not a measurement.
{"formula": "CrP", "space_group": "P-6m2", "property": "optical response and colour of a metal", "method": {"name": "r²SCAN", "program": "dft", "known_error": "In our tests on 21 metals, its reflectance near 633 nm missed the measured one by 4 percentage points in the median, but by 19 to 28 in copper, TiN and AuAl₂, and in an earlier test by 38 in VN."}, "notes": ["The spectrum is that of independent particles, without local fields or spin–orbit coupling. The free electrons' damping isn't calculated, but taken as 0.1 eV. The transitions between bands are smeared by 0.1 eV, and their lifetimes, which would smooth peaks and dips, are left out.", "A reflectance is a flat surface's at normal incidence, and the colour is that of its mirror reflection in daylight. They and ε are means over polarisations. The film is free-standing and has that mean ε, and the sunlight is AM1.5G. The sphere is far smaller than the wavelength, and a value for a range is a mean over photon energy.", "The lowest plasmon is taken as the first energy at which ε₁ rises through zero with an ε₂ under 2, or under 5 if that zero is sharp. The strongest peak of energy loss can lie far higher. Over 8 eV ε₁ often grazes zero, so the plasmon can be many eV wide, and another zero could have counted. Its energy hasn't been tested against measurement.", "The remaining notes are on the crystal's structure and ground state.", "r²SCAN puts the magnetic metals Cr, Fe and Co too low in energy beside many of their compounds, so one that has been made can seem unstable, most of all where that element is among its competing phases."], "caution": "The crystal's structure or ground state is in some doubt; see the notes after the results.", "structure": {"cell": {"a": 3.063, "c": 2.976}, "sites": [["Cr", "1a", 0, 0, 0], ["P", "1d", "1/3", "2/3", 0.5]], "relaxed_in": "r²SCAN", "starting_structure": "a calculated one from the Open Quantum Materials Database"}, "values": {"unscreened_plasma_energy_of_free_electrons_eV": 4.38, "least_unscreened_plasma_energy_over_polarisations_eV": 4.25, "polarisation_of_plasmon_and_onset": "none, as they are those of the mean ε", "lowest_plasmon_eV": 9.68, "interband_onset_eV": null, "reflectance_percent": {"450 nm": 48, "550 nm": 52, "633 nm": 48, "650 nm": 49}, "permittivity_at_633_nm": {"ε1": 13, "ε2": 20}, "interband_ε2": {"0.5 eV": 6.4, "0.75 eV": 7.1, "1 eV": 9.1, "1.25 eV": 12, "1.5 eV": 14, "2 eV": 19, "3 eV": 14, "5 eV": 17}, "colour_CIELAB": {"L*": 77, "a*": -4, "b*": 3, "C*": 5}, "sunlight_absorbed_by_an_opaque_piece_percent": 52, "daylight_through_a_10_nm_film_percent": 20, "width_of_hyperbolic_range_eV": 0.0, "absorption_of_a_small_sphere_in_water_um2_per_um3": {"400 to 700 nm": 13, "700 to 1350 nm": 4.4}, "mean_interband_ε2_from_800_to_2500_nm": 9.6}, "ground_state": {"method": "r²SCAN", "program": "dft", "energy_above_hull_meV_per_atom": 180, "magnetic_order": "none"}, "notes_on_the_results": {"notes": ["The free electrons' plasma energy is 4.38 eV (4.3 across c and 4.6 along c). The mean ε₁ first rises through zero at 0.86 eV, but with an ε₂ of 11 that is too damped to count as a plasmon. The lowest zero that is sharp, or has little loss, is the plasmon at 9.68 eV. By axis, the lowest plasmons are: none under 8 eV (a zero at 0.86 eV is too damped) across c and 0.86 eV along c.", "Up to 8 eV, the mean ε₂ of the transitions between bands has local peaks of 23 at 2.2 eV, 19 at 4.6 eV and 17 at 6.0 eV. It is already over 1 at 0.3 eV, the lowest energy that is looked at, so no onset is given. A clear window, in which it stays under 1 just above the plasmon, is looked for only where the plasmon lies under 5 eV.", "At 633 nm, depending on the polarisation, it reflects 49% across c and 46% along c, a contrast of 3 points.", "Between 0.5 and 5 eV, a small sphere of it in water absorbs with its most prominent peak at 3.16 eV, where its cross-section for each volume is 27 μm² per μm³ and ε is 1.4 + 7.9i for the polarisation that absorbs most. The sphere's plasmon needs ε₁ near −3.5 and a small ε₂.", "From 4.64 eV to 6.11 eV, ε₁ is negative for one polarisation and positive for another, and that is the widest of several such stretches. But to count as hyperbolic it has to be larger in size than ε₂ in both, and no such range is 0.05 eV wide. Within that stretch it comes nearest at 5.76 eV, where ε is 7.6 + 13i across c and −6.9 + 12i along c.", "The remaining notes are on the crystal's structure and ground state.", "The crystal lies 180 meV per atom above another structure of this formula, one from the Materials Project in space group Pnma."]}, "run_times": {"this_property": ["r²SCAN single point with independent-particle optics (2 atoms, 2,940 k-points, 24 bands, k·p interpolation between the k-points): 30 s on 4 vCPUs (Intel Xeon)."]}}